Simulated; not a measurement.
{"formula": "Zr3SiC2", "space_group": "P6_3/mmc", "property": "optical response and colour of a metal", "method": {"name": "r²SCAN", "program": "dft", "known_error": "In our tests on 21 metals, its reflectance near 633 nm missed the measured one by 4 percentage points in the median, but by 19 to 28 in copper, TiN and AuAl₂, and in an earlier test by 38 in VN."}, "notes": ["The spectrum is that of independent particles, without local fields or spin–orbit coupling. The free electrons' damping isn't calculated, but taken as 0.1 eV. The transitions between bands are smeared by 0.1 eV, and their lifetimes, which would smooth peaks and dips, are left out.", "A reflectance is a flat surface's at normal incidence, and the colour is that of its mirror reflection in daylight. They and ε are means over polarisations. The film is free-standing and has that mean ε, and the sunlight is AM1.5G. The sphere is far smaller than the wavelength, and a value for a range is a mean over photon energy.", "The lowest plasmon is taken as the first energy at which ε₁ rises through zero with an ε₂ under 2, or under 5 if that zero is sharp. The strongest peak of energy loss can lie far higher. Over 8 eV ε₁ often grazes zero, so the plasmon can be many eV wide, and another zero could have counted. Its energy hasn't been tested against measurement."], "values": {"unscreened_plasma_energy_of_free_electrons_eV": 4.54, "least_unscreened_plasma_energy_over_polarisations_eV": 4.2, "polarisation_of_plasmon_and_onset": "across c", "lowest_plasmon_eV": 19.43, "interband_onset_eV": null, "reflectance_percent": {"450 nm": 46, "550 nm": 53, "633 nm": 52, "650 nm": 53}, "permittivity_at_633_nm": {"ε1": 1.5, "ε2": 20}, "interband_ε2": {"0.5 eV": 20, "0.75 eV": 16, "1 eV": 19, "1.25 eV": 22, "1.5 eV": 26, "2 eV": 19, "3 eV": 15, "5 eV": 8.7}, "colour_CIELAB": {"L*": 77, "a*": -2, "b*": 6, "C*": 6}, "sunlight_absorbed_by_an_opaque_piece_percent": 46, "daylight_through_a_10_nm_film_percent": 25, "width_of_hyperbolic_range_eV": 0.0, "absorption_of_a_small_sphere_in_water_um2_per_um3": {"400 to 700 nm": 15, "700 to 1350 nm": 5.1}, "mean_interband_ε2_from_800_to_2500_nm": 20}, "structure": {"cell": {"a": 3.345, "c": 18.844}, "sites": [["Zr", "2a", 0, 0, 0], ["Zr", "4f", "1/3", "2/3", 0.1387], ["Si", "2b", 0, 0, 0.25], ["C", "4f", "1/3", "2/3", 0.5743]], "relaxed_in": "r²SCAN", "starting_structure": "a calculated one from the Alexandria database"}, "ground_state": {"method": "r²SCAN", "program": "dft", "energy_above_hull_meV_per_atom": 76, "magnetic_order": "none"}, "notes_on_the_results": {"notes": ["The free electrons' plasma energy is 4.54 eV (4.7 across c and 4.2 along c). The plasmon is given for light polarised across c, where the crystal conducts best. That polarisation's ε₁ first rises through zero at 0.88 eV, but with an ε₂ of 22 that is too damped to count as a plasmon. The lowest zero that is sharp, or has little loss, is the plasmon at 19.43 eV.", "Up to 8 eV, the mean ε₂ of the transitions between bands has a local peak of 26 at 1.6 eV. For light polarised across c, the ε₂ of the transitions between bands is already over 1 at 0.3 eV, the lowest energy that is looked at, so no onset is given. A clear window, in which it stays under 1 just above the plasmon, is looked for only where the plasmon lies under 5 eV.", "At 633 nm, by axis, ε is −1.1 + 21i across c and 6.7 + 17i along c. Depending on the polarisation, it reflects 55% across c and 47% along c, a contrast of 8 points.", "The absorption of a small sphere of it in water has no strong, clear peak between 0.5 and 5 eV, but rises to 53 μm² per μm³ by 5 eV. The sphere's plasmon needs ε₁ near −3.5 and a small ε₂.", "From 1.64 eV to 2.66 eV, ε₁ is negative for one polarisation and positive for another, and that is the widest of several such stretches. But to count as hyperbolic it has to be larger in size than ε₂ in both, and no such range is 0.05 eV wide. Within that stretch it comes nearest at 2.32 eV, where ε is −2.7 + 17i across c and 4.7 + 18i along c."]}, "run_times": {"this_property": ["r²SCAN single point with independent-particle optics (12 atoms, 507 k-points, 86 empty bands): 14 min on 4 vCPUs (AMD EPYC)."]}}